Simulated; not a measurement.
{"material": "amorphous Al₆₄Si₃₆ oxide", "family": "silicate glasses and oxynitrides", "design": {"base": "Si", "second": "Al", "second_percent": 64, "third": null, "third_percent": 0, "fourth": null, "fourth_percent": 0, "nitrogen": 0}, "nominal_atomic_percent": {"Al": 23.88, "O": 62.69, "Si": 13.43}, "method": "The learned potential PET-MAD-S 1.6 cooled 6 melts of about 100 atoms (starting temperature 3500 to 4000 K) at 78 to 88 K/ps, with its pressure corrected to DFT's, to 45% of their starting temperature, and then to 300 K in a few ps. r²SCAN+rVV10 then relaxed each glass's atoms and volume at 0 K. Springs kept the hot anions from pairing. So fast a quench leaves more disorder than a real glass has, and the composition may really crystallise or unmix. VASP then calculated the cells in r²SCAN+rVV10 at one k-point, without spin. A cell counts as relaxed if no force is over 0.15 eV/Å. A learned potential proposes how the ions follow a strain or a field, and directions in which it slides are pinned. That can leave one cell's modulus a fifth too high. The moduli are Voigt's averages, an upper bound. Neighbours are counted within 1.32 times the cation's usual distance to its three nearest anions, and their means are over the cations. The mean bond length averages each kind of bond's median. The formation energy is from the elements' crystals and molecules, whose runs had their own cutoff and k-meshes, with no correction. The electrons' responses are plain r²SCAN's. The spectrum is of independent electrons on a finer mesh, with the empty bands raised by HSE06's shift. Tauc's line is fitted where α is 30,000 to 200,000 per cm, and no gap is given where it ends well below the cells' lowest transitions. The index is at 633 nm, from ε∞ in a finite field, with that spectrum's dispersion.", "check_against_measurements": {"summary": "Against measurements on dense films and bulk glasses of oxides and oxynitrides, this method's mean error, and its root-mean-square error in a change, were: density 1% low and 5% (45 cases); Young's modulus 18% low and 21% (29 cases); index 1% high and 3% (34 cases); dielectric constant κ 3% low and 37% (76 cases); Tauc gap 13% low and 23% (31 cases, and 1 with no value). Over amorphous materials of all sorts, they were 1% high and 2% for 50 bond lengths, and 1% high and 13% for 53 coordination numbers. No formation energy or thermal conductivity was compared.", "properties": {"density": {"bar": "met", "least_change_taken_as_resolved": "12%"}, "Young's modulus": {"bar": "missed, with an error in a change of 21% (23% among films), against a bar of 11% and 64% for predicting no change", "least_change_taken_as_resolved": "26%"}, "refractive index": {"bar": "missed, with an error in a change of 4.1% among films, against a bar of 3.5% and 19% for predicting no change", "least_change_taken_as_resolved": "7%"}, "dielectric constant κ": {"bar": "missed, with an error in a change of 37% (45% among films), against a bar of 15% and 90% for predicting no change", "least_change_taken_as_resolved": "45%"}, "Tauc gap": {"bar": "missed, with an error in a change of 23%, against a bar of 9% and 39% for predicting no change", "least_change_taken_as_resolved": "26%"}, "mean bond length": {"bar": "missed, with an error in a change of 2.7% among films, against a bar of 2% and 22% for predicting no change", "least_change_taken_as_resolved": "4%"}, "mean coordination number": {"bar": "missed, with an error in a change of 13% (15% among films), against a bar of 10% and 69% for predicting no change", "least_change_taken_as_resolved": "17%"}}}, "density_g_per_cm3": {"mean": 2.817, "standard_error": 0.047, "cells": 6}, "youngs_modulus_gpa": {"mean": 112.165, "standard_error": 7.991, "cells": 6}, "refractive_index": {"mean": 1.609, "standard_error": 0.004, "cells": 4}, "static_dielectric_constant": {"mean": 6.74, "standard_error": 0.121, "cells": 4}, "tauc_gap_ev": {"mean": 6.114, "standard_error": 0.058, "cells": 4}, "mean_coordination": {"mean": 4.298, "standard_error": 0.041, "cells": 6}, "mean_bond_length_angstrom": {"mean": 1.741, "standard_error": 0.005, "cells": 6}, "formation_energy_ev_per_atom": {"mean": -3.09, "standard_error": 0.007, "cells": 6}, "reuss_lower_bound_on_youngs_modulus_gpa": 101.036, "neighbours": {"Al": {"O": {"number": 4.451, "median_distance_angstrom": 1.802}}, "O": {"Al": {"number": 1.696, "median_distance_angstrom": 1.802}, "Si": {"number": 0.862, "median_distance_angstrom": 1.619}}, "Si": {"O": {"number": 4.025, "median_distance_angstrom": 1.619}}}, "spectrum": {"note": "Near and below the gap it includes the defect states that so fast a quench leaves.", "photon_energy_ev": [5.1, 5.6, 6.1, 6.6, 7.1, 7.6, 8.1, 8.6, 9.1], "epsilon_2": [0.0, 0.002, 0.015, 0.064, 0.159, 0.296, 0.479, 0.653, 0.85]}, "notes_on_the_results": {"remarks": ["HSE06's highest filled and lowest empty levels at Γ, which may be a defect's, lie 5.67, 5.56, 5.79, 5.80 eV apart in the cells. It puts the six levels on each side of the gap 1.15 eV further apart, on average, than r²SCAN does.", "Tauc's line is fitted to the cells' mean r²SCAN spectrum of independent electrons, raised by that much, where α is 30,000 to 200,000 cm⁻¹. α first reaches 10,000 cm⁻¹ at 6.55 eV and 100,000 cm⁻¹ at 8.05 eV.", "The cells' own indices are 1.610, 1.600, 1.618, 1.607, and those cells' mean density is 2.864 g/cm³."]}, "run_times": ["melt and quench on the learned potential PET-MAD-S 1.6 (with VASP's single points, to correct its pressure), 6 runs (99 to 102 atoms): 2,758 to 7,194 s each on 4 vCPUs (AMD EPYC, Intel Xeon).", "r²SCAN+rVV10 relaxation in VASP, 6 runs (99 to 102 atoms): 201 to 359 s each on 16 vCPUs (AMD EPYC, Intel Xeon).", "r²SCAN response to a field in VASP, 4 runs (99 to 102 atoms): 758 to 1,826 s each on 16 vCPUs (AMD EPYC).", "r²SCAN+rVV10 force constants in VASP, 4 runs (99 to 102 atoms): 426 to 543 s each on 16 vCPUs (AMD EPYC).", "r²SCAN+rVV10 elastic constants in VASP, 6 runs (99 to 102 atoms): 780 to 1,011 s each on 16 vCPUs (AMD EPYC).", "HSE06 levels in VASP, 4 runs (99 to 102 atoms): 121 to 138 s each on 16 vCPUs (AMD EPYC).", "r²SCAN optical spectrum in VASP, 4 runs (99 to 102 atoms): 314 to 677 s each on 16 vCPUs (AMD EPYC, Intel Xeon)."]}